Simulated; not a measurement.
{"title": "HF breaking the Si–Si chain bond of (*Si)(*SiH)₂SiF, with a second HF as the proton's relay, on Si(110), with one H on each top Si atom", "sort": "cleavage of a chain bond", "process": "chemical etching, by neutral molecules or atoms in a vacuum, with no ions, light or solvent", "equation": "(*Si)(*SiH)₂SiF + HF(g) + HF(g) → (*Si)(*SiH)SiF₂ + *SiH₂ + HF(g)", "notation": "A star marks an atom that is bound to the rest of the solid, a dot a dangling bond, and (g) one molecule or atom in the gas.", "surface": "Si(110), with one H on each top Si atom. On the reacting Si atom, F took the place of H.", "molecules": ["HF, hydrogen fluoride"], "series": [{"series": "A molecule breaks one of a surface atom's bonds (the etchant: HF; the surface: Si(110), with one H on each top Si atom; the site: 1; the bond: to *SiH (a chain bond); the atom's end groups: F; the atom's bonds to the solid: 3)", "what_changes": "the proton's relay", "here": "HF"}, {"series": "A molecule breaks one of a surface atom's bonds (the etchant: HF; the proton's relay: HF; the surface: Si(110), with one H on each top Si atom; the site: 1; the atom's end groups: F; the atom's bonds to the solid: 3; the kind of bond: one to the solid)", "what_changes": "the bond", "here": "to *SiH (a chain bond)"}, {"series": "A molecule breaks one of a surface atom's bonds (the etchant: HF; the proton's relay: HF; the atom's end groups: F; the atom's bonds to the solid: 3; the kind of bond: one to the solid)", "what_changes": "the surface and its site, and where an atom has unlike bonds the one that breaks", "here": "Si(110), with one H on each top Si atom; site 1; (*Si)(*SiH)₂SiF; bond to *SiH (a chain bond)"}, {"series": "A molecule breaks one of a surface atom's bonds (the etchant: HF; the proton's relay: HF; the surface: Si(110), with one H on each top Si atom; the site: 1; the atom's end groups at first: F; the kind of bond: one to the solid; the earlier steps' gas: HF)", "what_changes": "the number of earlier steps on that atom, and where an atom has unlike bonds the one that breaks", "here": "0, (*Si)(*SiH)₂SiF, bond to *SiH (a chain bond)"}], "method": {"slab": "The slab was cut from the bulk crystal, with 5 atomic layers and an H-capped back. The lowest layer and its H are held. For this record DFT relaxed all but the 24 held atoms of the slab's 84 (Si₆₀H₂₃F), in a periodic cell of 11.53 by 10.87 Å at 90° (1.25 nm²) that is 27.5 Å high. The cell's sides and the held atoms' places were set beforehand, with our DFT code, another plane-wave PAW code.", "dft": "Plane-wave PAW DFT in VASP 6.6.1, with a cutoff of 500 eV, a 2×2 mesh of k-points shifted from Γ by 0.5 and 0.5 of a step, Gaussian smearing of 0.01 eV and a dipole correction. Each gas is one molecule in a box, at the same cutoff. The PAW datasets are VASP's F_GW_new, H_GW and Si, whose projectors are applied in real space on slabs. Structures were converged on r²SCAN+rVV10's own forces, to 0.03 eV/Å unless a doubt says otherwise, by our optimiser, in which a learned potential only chooses the next point. Each energy is then a single point from a fresh start, with its total moment held at a whole number. Where a closed shell on a slab had orbitals that polarise easily, or a narrow gap, a start with opposed moments was tried too, and a triplet if that won, if the gap was narrow or, in r²SCAN+rVV10, if one atom had filled and empty levels close together. A molecule with a small gap was tried at other total moments. Other methods began from r²SCAN+rVV10's moments, and on a slab kept an open shell's total. The lowest state is given, and that search can miss a lower one. The values in HSE06-D3(BJ), rev-vdW-DF2 and RPBE are such single points on r²SCAN+rVV10's structures, and not those methods' own minima or saddles. RPBE has no dispersion term, so can put a state that dispersion binds, as it does a large adsorbed molecule, far too high. Short launches in RPBE start each run, seed its spins, and print the charges of r²SCAN+rVV10's orbitals, which they then hold still. Their energies and forces, of which VASP can warn, aren't used. HSE06's exact exchange is on VASP's coarser grid (PRECFOCK = Fast), which by an estimate puts about 1% of such cases off by 0.02 to 0.05 eV, or over 10% of a small value.", "search": "Paths were searched with the potential PET-MAD (PET-MAD-S 1.6, learned from r²SCAN without spin), with D3(BJ) added. From 2 choices of reacting atoms it relaxed 160 poses with the bonds half made, tried to climb from 10 of them to saddles, and drove the bonds from 42 other starts, and found 7 paths, repeats included. 3 of the lowest paths were then tried in DFT. The record gives one that runs downhill from the gas if there is one, and otherwise the lowest, preferring those without side reactions. Each saddle has a negative curvature in DFT, and was followed down on both sides. A lower path, or another reaction altogether, may exist. Any barrier between the gas and the path's start wasn't searched for in DFT. Beside those counts, a second search from 30 new starts, with another learned potential, offered DFT two further paths. The lowest product was also sought by a second search, from new starts.", "clusters": "A value “on a cluster” is the slab's in HSE06-D3(BJ), plus the named method's less HSE06-D3(BJ)'s on H15F3Si6, which is cut from each structure around the reacting atoms, with H on its 10 cut bonds. A gas is its own cluster. Those runs are PySCF's, all-electron and scalar-relativistic (X2C), with density fitting and no counterpoise correction. The functionals are in x2c-TZVPPall with added diffuse functions, and the VV10 and rVV10 terms are evaluated on densities that were converged without them. CCSD(T) is on restricted Hartree–Fock orbitals in x2c-TZVPPall, with a frozen core, and without the empty natural orbitals that MP2 and HSE06 hardly fill. MP2 adds those orbitals and the step to x2c-QZVPPall with diffuse functions, without extrapolating. Whatever the cluster leaves out, such as most of a molecule's binding by dispersion, stays the hybrid's. As a test of the cut, the change from r²SCAN+rVV10 to HSE06-D3(BJ) in the barrier differs by 0.01 eV between cluster and slab, or 1% of that value. In six steps of deposition, ωB97M-V's values on a cluster lay a mean 0.07 eV (6%) from its values on the whole slab in our DFT code, mostly binding more, and 0.19 eV (25%) for one adsorption.", "zero_point_terms": "They are harmonic, from the vibrations of 14 atoms at and around the reacting bonds, with all the others held. DFT's are from central differences of 0.03 Å, which soften the turning of an X–H, so that a free H₂'s or HF's reads up to about 200i cm⁻¹. "}, "known_errors": ["Where 17 saddles from the same search were set against experiments, mostly for small molecules on silicon and metals, r²SCAN+rVV10's energy from the gas was off by 0.38 eV on average (70% of their mean size), and too low in 16. Against seven measured activation energies of eliminations from silanes, halodisilanes and germanes in the gas, r²SCAN+rVV10 with zero-point terms was off by 0.18 eV on average (8%), and missed our mark on the changes between like reactions (0.28 eV off, or about 100% of their mean size). On those molecules ωB97M-V (7%) and CCSD(T) (5%) met our marks. The highest step of one atom's removal didn't predict the measured activation energies of eight whole etches of Si and SiO₂, and missed our mark. Three of those, all by halogens or their atoms, had a stage for which no path to a stable product was found, and the other five were off by 0.8 eV on average (about 80%). These checks, and any counts of repeated searches, are from calculations in our DFT code, another code. The quickest 26 of 28 steps that were searched afresh in both codes had the same sort of outcome, though in one a search found only a part of the path. Their r²SCAN+rVV10 barriers and other energies differed by a mean 0.018 eV (under 2%), and by at most 0.05 eV but for two reaction energies (0.13 and 0.28 eV), whose searches probably found different products. The other 2 weren't compared.", "In a random 44 steps with a whole barrier, a harder search from another seed moved that by a mean 0.04 eV (3%), and lowered no highest saddle by over 0.05 eV, but in two it found only a barrier 0.3 or 0.5 eV (5 or 48%) higher. Of eight with a partial or stray path, it lowered one by 1.05 eV (75% of those barriers' mean). Of 11 with no barrier, it gave a saddle in one. ", "Energies are electronic ones, extrapolated to no smearing, with no zero-point, thermal or entropy terms and no spin–orbit coupling. They hold for this slab and coverage, and the slab's size wasn't varied for this case."], "doubts": ["Some of these results are doubtful; see the notes after them."], "reacting_bonds": {"mechanism_searched": "The reacting Si atom gains F, and the Si atom from which it parts gains H. The proton goes by way of a second HF, which takes it and gives up one of its own.", "site_and_mechanism": "by a relay", "bonds_to_form": ["Si49–F85", "F87–H86", "Si56–H88"], "bonds_to_break": ["F85–H86", "F87–H88", "Si49–Si56"]}, "outcome": "One saddle was found on the path.", "values": [{"quantity": "barrier", "definition": "The energy of the saddle less that of the adsorbed complex. The path itself starts 0.18 eV above the latter, and no barrier between those two was calculated.", "eV": {"r²SCAN+rVV10": 2.01, "CCSD(T) on a cluster": 2.62, "HSE06-D3(BJ)": 2.35, "rev-vdW-DF2": 1.93, "RPBE": 2.29, "ωB97M-V on a cluster": 2.4}, "agreement": "The slab's 3 methods with dispersion span 0.42 eV, or 21% of r²SCAN+rVV10's value.", "zero_point_term_to_add_eV": {"r²SCAN+rVV10": -0.15}}, {"quantity": "saddle's energy from the gas", "definition": "The energy of the saddle less that of the reactants apart. It's negative where the saddle lies below the gas's level.", "eV": {"r²SCAN+rVV10": 1.27, "CCSD(T) on a cluster": 2.03, "HSE06-D3(BJ)": 1.69, "rev-vdW-DF2": 1.25, "RPBE": 1.99, "ωB97M-V on a cluster": 1.76}, "agreement": "The slab's 3 methods with dispersion agree on the sign, and span 0.44 eV, or 35% of r²SCAN+rVV10's value. RPBE, without dispersion, has the same sign as r²SCAN+rVV10.", "zero_point_term_to_add_eV": {"r²SCAN+rVV10": -0.01}}, {"quantity": "reverse barrier", "definition": "The energy of the saddle less that of the path's end.", "eV": {"r²SCAN+rVV10": 1.96, "CCSD(T) on a cluster": 2.59, "HSE06-D3(BJ)": 2.18, "rev-vdW-DF2": 1.77, "RPBE": 1.85, "ωB97M-V on a cluster": 2.43}, "agreement": "The slab's 3 methods with dispersion span 0.41 eV, or 21% of r²SCAN+rVV10's value.", "zero_point_term_to_add_eV": {"r²SCAN+rVV10": -0.1}}, {"quantity": "adsorption energy", "definition": "The energy of the adsorbed complex less that of the reactants apart. It's negative where the gas binds, before it reacts. Only places near the reacting sites were searched.", "eV": {"r²SCAN+rVV10": -0.74, "CCSD(T) on a cluster": -0.6, "HSE06-D3(BJ)": -0.66, "rev-vdW-DF2": -0.68, "RPBE": -0.3, "ωB97M-V on a cluster": -0.64}, "agreement": "The slab's 3 methods with dispersion agree on the sign, and span 0.08 eV, or 11% of r²SCAN+rVV10's value. RPBE, without dispersion, has the same sign as r²SCAN+rVV10.", "zero_point_term_to_add_eV": {"r²SCAN+rVV10": 0.14}}, {"quantity": "reaction energy", "definition": "The energy of the products apart less that of the reactants apart. It's negative where the step releases energy. The surface after was relaxed from this path's end, and may not be in its lowest form.", "eV": {"r²SCAN+rVV10": -0.42, "CCSD(T) on a cluster": -0.34, "HSE06-D3(BJ)": -0.24, "rev-vdW-DF2": -0.27, "RPBE": 0.26, "ωB97M-V on a cluster": -0.44}, "agreement": "The slab's 3 methods with dispersion agree on the sign, and span 0.18 eV, or 43% of r²SCAN+rVV10's value. RPBE, without dispersion, has the opposite sign to r²SCAN+rVV10.", "zero_point_term_to_add_eV": {"r²SCAN+rVV10": 0.04}}, {"quantity": "reaction energy before anything leaves", "definition": "The energy of the path's end less that of the reactants apart.", "eV": {"r²SCAN+rVV10": -0.69, "CCSD(T) on a cluster": -0.56, "HSE06-D3(BJ)": -0.49, "rev-vdW-DF2": -0.52, "RPBE": 0.14, "ωB97M-V on a cluster": -0.67}, "agreement": "The slab's 3 methods with dispersion agree on the sign, and span 0.20 eV, or 29% of r²SCAN+rVV10's value. RPBE, without dispersion, has the opposite sign to r²SCAN+rVV10.", "zero_point_term_to_add_eV": {"r²SCAN+rVV10": 0.09}}, {"quantity": "desorption energy of what leaves", "definition": "The energy of the products apart less that of the path's end. It includes the surface's relaxation afterwards, and no barrier to it was searched for.", "eV": {"r²SCAN+rVV10": 0.27, "CCSD(T) on a cluster": 0.22, "HSE06-D3(BJ)": 0.25, "rev-vdW-DF2": 0.25, "RPBE": 0.11, "ωB97M-V on a cluster": 0.23}, "agreement": "The slab's 3 methods with dispersion agree on the sign, and span 0.02 eV, or 7% of r²SCAN+rVV10's value. RPBE, without dispersion, has the same sign as r²SCAN+rVV10.", "zero_point_term_to_add_eV": {"r²SCAN+rVV10": -0.05}}], "rate_constants": {"about": "log₁₀ of rates in s⁻¹ over one saddle at one site, by harmonic transition-state theory. Each takes its method's energies, and r²SCAN+rVV10's quantum vibrations of the atoms that the zero-point terms cover, with those under 50 cm⁻¹ raised to that. The spread is that of the methods with dispersion. It isn't the whole error, since tunnelling, other paths, anharmonic motion and the other atoms' entropy are left out. None is given where a barrier is too low for the theory, or from a molecule that the method binds by under 3kT. They haven't been checked against measurements, and aren't rates of growth or etching.", "tables": [{"of": "From the adsorbed complex over the saddle. The molecule can desorb instead, so this doesn't rank gases by how readily they react.", "rates": [{"celsius": 25, "log10_per_second": {"r²SCAN+rVV10": -19.7, "CCSD(T) on a cluster": -30.1, "HSE06-D3(BJ)": -25.5, "rev-vdW-DF2": -18.4, "RPBE": -24.6, "ωB97M-V on a cluster": -26.4}, "spread_in_decades": 11.7}, {"celsius": 250, "log10_per_second": {"r²SCAN+rVV10": -6.4, "CCSD(T) on a cluster": -12.3, "HSE06-D3(BJ)": -9.7, "rev-vdW-DF2": -5.7, "RPBE": -9.2, "ωB97M-V on a cluster": -10.2}, "spread_in_decades": 6.6}, {"celsius": 600, "log10_per_second": {"r²SCAN+rVV10": 0.6, "CCSD(T) on a cluster": -2.9, "HSE06-D3(BJ)": -1.4, "rev-vdW-DF2": 1.1, "RPBE": null, "ωB97M-V on a cluster": -1.7}, "spread_in_decades": 4.0}]}, {"of": "Backwards from the path's end over the saddle. The molecule can desorb instead, so this doesn't rank gases by how readily they react.", "rates": [{"celsius": 25, "log10_per_second": {"r²SCAN+rVV10": -19.4, "CCSD(T) on a cluster": -30.1, "HSE06-D3(BJ)": -23.2, "rev-vdW-DF2": -16.3, "RPBE": null, "ωB97M-V on a cluster": -27.5}, "spread_in_decades": 13.8}, {"celsius": 250, "log10_per_second": {"r²SCAN+rVV10": -6.0, "CCSD(T) on a cluster": -12.1, "HSE06-D3(BJ)": -8.2, "rev-vdW-DF2": -4.3, "RPBE": null, "ωB97M-V on a cluster": -10.7}, "spread_in_decades": 7.8}]}]}, "notes": ["A separate search over sites and conformers found no product of this equation alone that lies more than 0.05 eV below this path's."], "states": {"about": "All of these are r²SCAN+rVV10's, unless a key names another method. An atom's number is its place in the cell, and a bonded neighbour is any atom within about 1.3 times the sum of the covalent radii, which at a saddle can be a mere contact. Energies count from the surface before the step, with any arriving gas far away. An imaginary wavenumber is from DFT's curvature along a direction that the optimiser's model gave, so its size is roughly a lower limit. Stiff vibrations are the harmonic ones above 1300 cm⁻¹, of the atoms around the reacting bonds alone. A slab's gap and edges are those of the whole thin slab at its k-points, surface states and underside included, so they aren't the material's own. Those points omit Γ, so they can overstate even the slab's gap, and serve only to compare states. Where a molecule has no bound empty level, its LUMO is a state of its box. The dipole is the whole cell's, and is positive where its positive end is on top. Bader's charges are left out where their basins were doubtful, and on a slab with covalent bonds between like atoms, where their signs can mislead. Hirshfeld's are on another scale, and are usually several times smaller. ", "in_order": [{"state": "the surface before the step", "is": "a minimum", "lengths_Å": {"Si49–Si56": 2.34}, "stiff_vibrations_per_cm": [2147, 2149, 2153], "bonded_neighbours_Å": {"Si49": "F84 1.62, Si58 2.34, Si56 2.34, Si46 2.35", "Si56": "H79 1.49, Si53 2.34, Si49 2.34, Si38 2.35"}, "hirshfeld_charges_e": {"Si49": 0.18, "Si56": 0.06}, "gap_eV": {"r²SCAN+rVV10": 2.08, "HSE06-D3(BJ)": 2.51}, "band_edges_from_the_vacuum_eV": {"r²SCAN+rVV10": {"highest_filled": -5.45, "lowest_empty": -3.37}, "HSE06-D3(BJ)": {"highest_filled": -5.69, "lowest_empty": -3.18}}, "dipole_e_Å": -0.1}, {"state": "the first arriving gas", "is": "a molecule of HF", "lengths_Å": {"F85–H86": 0.92}, "stiff_vibrations_per_cm": [4055], "bonded_neighbours_Å": {"F85": "H86 0.92", "H86": "F85 0.92"}, "hirshfeld_charges_e": {"F85": -0.22, "H86": 0.22}, "homo_lumo_gap_eV": {"r²SCAN+rVV10": 9.72, "HSE06-D3(BJ)": 10.73}}, {"state": "the second arriving gas", "is": "a molecule of HF", "lengths_Å": {"F87–H88": 0.92}, "stiff_vibrations_per_cm": [4055], "bonded_neighbours_Å": {"F87": "H88 0.92", "H88": "F87 0.92"}, "hirshfeld_charges_e": {"F87": -0.22, "H88": 0.22}, "homo_lumo_gap_eV": {"r²SCAN+rVV10": 9.72, "HSE06-D3(BJ)": 10.73}}, {"state": "the adsorbed complex", "is": "a minimum off the path, the lowest that was found with the gas whole, which may lie at another site", "energy_eV": -0.74, "lengths_Å": {"F87–H86": 1.68, "F85–H86": 0.94, "F87–H88": 0.94, "H88–F84": 1.62, "F87–F84": 2.56}, "stiff_vibrations_per_cm": [2151, 2156, 2172, 3547, 3705], "bonded_neighbours_Å": {"F84": "Si49 1.66", "F85": "H86 0.94", "H86": "F85 0.94", "F87": "H88 0.94", "H88": "F87 0.94"}, "hirshfeld_charges_e": {"F84": -0.15, "F85": -0.22, "H86": 0.14, "F87": -0.16, "H88": 0.15}, "gap_eV": {"r²SCAN+rVV10": 2.08, "HSE06-D3(BJ)": 2.51}, "dipole_e_Å": -0.37}, {"state": "the path's start", "is": "a minimum", "energy_eV": -0.55, "lengths_Å": {"Si49–F85": 3.2, "F87–H86": 1.73, "Si56–H88": 3.21, "F85–H86": 0.94, "F87–H88": 0.93, "Si49–Si56": 2.35}}, {"state": "the saddle", "is": "a saddle", "energy_eV": 1.27, "lengths_Å": {"Si49–F85": 1.98, "F87–H86": 1.11, "Si56–H88": 1.73, "F85–H86": 1.18, "F87–H88": 1.35, "Si49–Si56": 2.56}, "angles_deg": {"H86–F85–Si49": 98, "Si56–Si49–F85": 86, "F85–H86–F87": 156, "H88–F87–H86": 84, "F87–H88–Si56": 141, "Si49–Si56–H88": 52}, "imaginary_wavenumber_per_cm": 1220, "stiff_vibrations_per_cm": [1439, 1763, 2168, 2173, 2178], "bonded_neighbours_Å": {"Si49": "F84 1.63, F85 1.98, Si58 2.34, Si46 2.46, Si56 2.56", "Si56": "H79 1.49, H88 1.73, Si53 2.36, Si38 2.39, Si49 2.56", "F85": "H86 1.18, Si49 1.98", "H86": "F87 1.11, F85 1.18", "F87": "H86 1.11", "H88": "Si56 1.73"}, "hirshfeld_charges_e": {"Si49": 0.22, "Si56": 0.09, "F85": -0.17, "H86": 0.12, "F87": -0.14, "H88": 0.04}, "gap_eV": {"r²SCAN+rVV10": 1.81, "HSE06-D3(BJ)": 2.26}, "dipole_e_Å": -0.25}, {"state": "the path's end", "is": "a minimum", "energy_eV": -0.69, "lengths_Å": {"Si49–F85": 1.64, "F87–H86": 0.93, "Si56–H88": 1.51, "F85–H86": 1.77, "F87–H88": 4.78, "Si49–Si56": 3.18}, "stiff_vibrations_per_cm": [2064, 2158, 2175, 2198, 3855], "bonded_neighbours_Å": {"Si49": "F84 1.62, F85 1.64, H88 1.89, Si58 2.35, Si46 2.38", "Si56": "H79 1.49, H88 1.51, Si38 2.30, Si53 2.33", "F85": "Si49 1.64", "H86": "F87 0.93", "F87": "H86 0.93", "H88": "Si56 1.51, Si49 1.89"}, "hirshfeld_charges_e": {"Si49": 0.3, "Si56": 0.14, "F85": -0.14, "H86": 0.15, "F87": -0.23, "H88": -0.09}, "gap_eV": {"r²SCAN+rVV10": 2.05, "HSE06-D3(BJ)": 2.49}, "dipole_e_Å": -0.43, "other_bonds_since_the_reactants": "Si49–H88 formed"}, {"state": "the surface after the step", "is": "a minimum", "lengths_Å": {"Si49–F85": 1.62, "Si56–H88": 1.5, "Si49–Si56": 3.17}, "stiff_vibrations_per_cm": [2078, 2154, 2171, 2199], "bonded_neighbours_Å": {"Si49": "F85 1.62, F84 1.62, Si58 2.35, Si46 2.38", "Si56": "H79 1.49, H88 1.50, Si38 2.30, Si53 2.33", "F85": "Si49 1.62", "H88": "Si56 1.50"}, "hirshfeld_charges_e": {"Si49": 0.3, "Si56": 0.14, "F85": -0.18, "H88": -0.09}, "gap_eV": {"r²SCAN+rVV10": 2.05, "HSE06-D3(BJ)": 2.49}, "band_edges_from_the_vacuum_eV": {"r²SCAN+rVV10": {"highest_filled": -5.5, "lowest_empty": -3.45}, "HSE06-D3(BJ)": {"highest_filled": -5.75, "lowest_empty": -3.26}}, "dipole_e_Å": -0.15}, {"state": "the leaving gas", "is": "a molecule of HF", "lengths_Å": {"F87–H86": 0.92}, "stiff_vibrations_per_cm": [4045], "bonded_neighbours_Å": {"H86": "F87 0.92", "F87": "H86 0.92"}, "hirshfeld_charges_e": {"H86": 0.22, "F87": -0.22}, "homo_lumo_gap_eV": {"r²SCAN+rVV10": 9.72, "HSE06-D3(BJ)": 10.73}}]}, "structures": {"about": "Positions in Å of the reacting groups and the atoms that hold them, with the vacuum along +z. The minima and saddles are r²SCAN+rVV10's. The slab is periodic in its plane, so two bonded atoms may be printed a cell apart.", "the path's start": "Si38 3.85 6.80 12.94; Si46 5.77 2.73 12.94; Si49 5.76 4.10 14.85; Si53 1.93 4.10 14.84; Si56 3.85 5.45 14.86; Si58 7.70 5.43 14.91; H79 3.81 6.33 16.07; F84 5.68 3.05 16.09; F85 5.80 5.23 17.84; H86 5.08 4.65 17.99; F87 3.60 3.76 18.10; H88 3.21 3.47 17.30", "the saddle": "Si38 3.89 6.74 12.94; Si46 5.74 2.84 13.04; Si49 5.91 4.11 15.14; Si53 1.80 4.06 14.84; Si56 3.73 5.42 14.93; Si58 7.74 5.53 14.86; H79 3.62 6.38 16.06; F84 6.09 2.68 15.89; F85 5.96 4.78 16.99; H86 4.99 4.25 17.38; F87 3.99 3.77 17.31; H88 4.07 4.11 16.01", "the path's end": "Si38 3.75 6.93 12.83; Si46 5.80 2.65 13.04; Si49 6.20 3.71 15.14; Si53 1.95 4.11 14.84; Si56 3.70 5.64 14.73; Si58 7.75 5.46 14.93; H79 3.93 6.38 15.99; F84 7.12 2.64 15.92; F85 5.03 3.71 16.28; H86 4.17 2.86 17.58; F87 3.61 2.44 18.18; H88 5.01 4.98 14.38"}, "notes_on_the_results": {"doubts": ["Another proposed path, which might be lower, came to nothing in DFT. It reacted in another way first."]}, "run_times": ["search for the step's paths with the learned potential PET-MAD and D3(BJ) (88 atoms): 3,707 s on 16 vCPUs (AMD EPYC).", "starts for a second search with the learned potential PET-MAD and D3(BJ) (88 atoms): 234 s on 8 vCPUs (AMD EPYC).", "searches for saddles and their ends with a learned potential, and not DFT (88 atoms): 46 s on one shared H100.", "single points on a second search's paths with the learned potential PET-MAD and D3(BJ) (88 atoms): 204 s on 4 vCPUs (AMD EPYC).", "search for the lowest product with the learned potential PET-MAD and D3(BJ), 2 runs (86 to 88 atoms): 220 to 248 s each on 16 vCPUs (AMD EPYC).", "first guesses at the step's saddles with the learned potential PET-MAD and D3(BJ) (86 atoms): 213 s on 16 vCPUs (AMD EPYC).", "relaxations with a learned potential, and not DFT (86 atoms): 43 s on one shared H100.", "checks of the proposed structures with the learned potential PET-MAD and D3(BJ) (86 atoms): 26 s on 8 vCPUs (AMD EPYC).", "single points of a molecule or a capped cluster in HSE06-D3(BJ), ωB97M-V, r²SCAN+rVV10, in a triple-zeta basis, in PySCF, 7 runs (2 to 24 atoms): 7 to 266 s each on 8 vCPUs (AMD EPYC).", "CCSD(T) of a molecule or a capped cluster in a triple-zeta basis, with MP2 in a quadruple-zeta one, in PySCF, 5 runs (20 to 24 atoms): 252 to 1,627 s each on 16 vCPUs (AMD EPYC, Intel Xeon).", "CCSD(T) of a molecule or a capped cluster in a triple-zeta basis, with MP2 in a quadruple-zeta one, in PySCF, 2 runs (2 atoms): 7 to 10 s each on 8 vCPUs (AMD EPYC)."]}